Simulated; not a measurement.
{"formula": "RbLiPr2S4", "space_group": "Cmcm", "property": "refractive index and optical absorption", "method": {"name": "r²SCAN+rVV10 by independent particles, moved to HSE06's gap, without excitons, local fields, phonons or spin–orbit coupling", "program": "our DFT code", "known_error": "We have no test with 4f electrons held in the core, and in our tests on 54 other crystals with direct gaps over 1.2 eV, it missed the refractive index measured below the gap by 3% on average."}, "notes": ["The 4f electrons of Pr are held in the core, so every transition from or to them is missing, and the real crystal can absorb light below these onsets.", "The onsets share the error of HSE06's gap. In our tests on six semiconductors with 4f electrons in the core, HSE06's gap was narrower than the measured one, mostly an edge of absorption, by 0.35 eV on average and by up to 0.6.", "Coordinates of k are in the reciprocal axes of the conventional cell.", "The remaining notes are on the crystal's structure and ground state.", "Pr is calculated as trivalent, with its 4f electrons held in the core, so their moment and levels are left out. Its PAW file is pslibrary's, regenerated with an added f projector that was set by agreement with VASP.", "The gap in r²SCAN+rVV10 is usually too narrow, but the 4f levels that are left out, above all Pr's and Tb's, can really lie inside a wide gap, and make the real one narrower still."], "values": {"refractive_index_at_long_wavelengths": 2.24, "electronic_permittivity": 5.03, "refractive_index_at_589_nm": 2.37, "refractive_index_at_589_nm_by_polarisation": {"along a": 2.41, "along b": 2.34, "along c": 2.37}, "birefringence_at_long_wavelengths": 0.052, "birefringence_at_589_nm": 0.071, "abbe_number": null, "onset_of_direct_absorption_at_1_per_μm_eV": 3.04, "onset_above_band_gap_eV": 0.43, "onset_of_direct_absorption_at_10_per_μm_eV": 3.39, "direct_absorption_at_589_nm_per_μm": 0, "efficiency_of_an_ideal_solar_cell_0.5_μm_thick_by_direct_absorption_percent": 4.0}, "structure": {"cell": {"a": 4.185, "b": 13.985, "c": 14.341}, "sites": [["Rb", "4c", 0, 0.1062, 0.25], ["Li", "4c", 0, 0.8329, 0.25], ["Pr", "8f", 0, 0.3661, 0.06], ["S", "4a", 0, 0, 0], ["S", "4c", 0, 0.4209, 0.25], ["S", "8f", 0, 0.2611, 0.6102]], "relaxed_in": "r²SCAN+rVV10", "starting_structure": "a calculated one from the Alexandria database"}, "ground_state": {"method": "r²SCAN+rVV10", "program": "our DFT code", "energy_above_hull_meV_per_atom": 0, "magnetic_order_without_4f_moments": "none"}, "notes_on_the_results": {"notes": ["Every transition is moved up by 0.56 eV, which makes the least direct gap 2.65 eV, as in HSE06. The band gap in HSE06 is 2.61 eV, and without phonons nothing is absorbed between the two.", "The transition across r²SCAN+rVV10's least direct gap, at a point near k = (0, 1, 0.22), is forbidden or nearly so: its Kane energy 2|p|²/m is under 0.01 eV. The first transition at that point whose mean Kane energy is 1 eV or more lies 0.62 eV higher.", "Direct absorption that is under 1 per μm, but can still matter in a thick piece, begins at the least direct gap of 2.65 eV.", "Some polarisation reaches 1 per μm at 3.02 eV, and at 3.18 eV all of them do, a spread of 0.17 eV. By axis, it is first reached at 3.02 eV along a, 3.18 eV along b and 3.17 eV along c.", "Up to 10 eV, the mean ε₂, smoothed by 0.1 eV, has peaks of 1.8 at 3.5 eV, 6.2 at 4.6 eV and 6.9 at 6.9 eV.", "The mean index rises by 0.1182 from 656 to 486 nm, for an Abbe number of 11.6, which doesn't count, since the crystal absorbs at or near those wavelengths.", "Sunlight (AM1.5G) offers 5.0 mA/cm² above the band gap of 2.61 eV, of which a film 500 nm thick on a mirror, with no reflection at its front, absorbs 1.9. With only the radiative loss of a perfect absorber with that gap, a film's efficiency would be 4.0%."]}, "run_times": {"this_property": ["Our DFT code, HSE06 single point with band energies (16 atoms, 24 k-points, bands at 5 k-points): 2.5 min on 16 vCPUs (Intel Xeon).", "Our DFT code, r²SCAN+rVV10 single point with independent-particle optics (16 atoms, 48 k-points, 24-point k-mesh for the optics, 154 bands, k·p interpolation between the k-points): 3.0 min on 4 vCPUs (Intel Xeon).", "Our DFT code, r²SCAN+rVV10 single point with independent-particle optics (16 atoms, 48 k-points, 1 k-point for the optics, 49 empty bands): 75 s on 4 vCPUs (Intel Xeon).", "Together these used 57 vCPU-minutes."]}}